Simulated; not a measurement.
{"material": "ScCu₂Ga on AlN(0001)", "family": "contacts to nitride semiconductors", "design": {"semiconductor": "AlN", "face": "(0001)", "contact": "ScCu2Ga"}, "name": "ScCu₂Ga on AlN(0001)", "semiconductor": "AlN", "semiconductor_face": "(0001)", "contact": "ScCu2Ga", "contact_structure": "relaxed from COD 1524876", "contact_space_group": "Fm-3m", "spin": "none, so any magnetic order is left out", "terminating_element": null, "segregated_element": null, "method": "Periodic cells of alternating semiconductor and contact, each with two interfaces and its own orientation of the contact, which takes the strain. The learned potential PET-MAD chose each cell's endings and arrangement. Our DFT code then relaxed all but the semiconductor's middle in r²SCAN (PAW, 480 eV). A barrier joins r²SCAN's Fermi level to the bulk's HSE06 band edges through the electrostatic potential in that middle, with spin–orbit coupling in the valence edge. It is the named face's, and the interface energy is the mean of that face's and the opposite one's. The interface energy is against the bulk semiconductor and the strained contact, whose strain energy is the learned potential's, at the chemical potentials given, which are in the middle of any range that is left free, and against the pure element for any added atoms. That with no reservoir has each cell at the potentials that favour it least, of those that the two crystals allow. A relaxation has settled once its forces are under 0.12 eV/Å and the next step promises under 0.03 eV, or once they are under 0.35 eV/Å and two steps have gained under 0.03 eV.", "check_against_measurements": {"summary": "This method failed its comparison with measurements on such contacts. Against published electron barriers of 13 contacts on GaN and AlN, it was 1.16 eV off (root mean square), though studies of n-type and p-type layers differ by more than that among themselves. Within one study, the difference between two contacts was 1.00 eV off, which is worse than the 0.42 eV of predicting none. AlGaN₂, BN, most compounds and interface energies are unchecked. That comparison came before the search was made to favour stoichiometric faces, and a rerun of most of its cases was still worse than predicting none. The calculated gaps of GaN and AlN are 3.15 and 5.61 eV, against a measured 3.43 (Liu et al., MRS Proceedings) and 6.02 (Physical Review B 82, 075208, 2010). So these values are this method's, and aren't known to be a real contact's.", "properties": {}}, "notes": ["with one cell, the barrier is that of the arrangement found, and another search could give a different one", "on this polar face the barrier is rough, as the potential's slope in the semiconductor's middle is followed in a straight line to the face", "every interface is clean and at 0 K; the search lets the outer 3 to 4 Å of each crystal mix, which for a reactive metal can take up most or all of the contact, as that may be only 11 Å thick", "the search is short and can miss the lowest arrangement, and the barriers have no image lowering or band bending", "the k-mesh is shifted to leave out the zone's centre, so states at a band's very edge aren't sampled; a negative barrier means that the Fermi level lies in the band, and its size is rough", "VASP supplied the band edges' small steps from the k-mesh to the true extrema, and the spin–orbit shift", "in choosing the cells, any more or less N than a stoichiometric face has was priced at whichever end of the semiconductor's range of chemical potentials favours it least", "the search could add or remove outer atoms, so the element that meets the contact needn't be the one that usually ends this face"], "electron_barrier_eV": 2.67, "hole_barrier_eV": 2.94, "hse06_band_gap_eV": 5.61, "interface_energy_J_per_m2": 1.26, "interface_energy_with_no_reservoir_J_per_m2": 1.56, "values_are": "means over the cells", "cells_without_a_result": 0, "barrier_standard_error_eV": 0.27, "barrier_standard_error_is": "from the 0.27 eV by which such a contact's cells usually scatter", "chemical_potentials_against_the_elements_eV": {"Al": -1.63, "N": -1.63, "Sc": -0.55, "Cu": -0.27, "Ga": -0.55}, "cells": [{"contact_face": "(111)", "contact_strains_percent": [-5.2, -5.2], "area_angstrom2": 58.5, "formula": "Al63Cu28Ga16N63Sc17", "electron_barrier_eV": 2.67, "hole_barrier_eV": 2.94, "interface_energy_J_per_m2": 1.26, "rough_electron_barrier_at_the_opposite_face_eV": 1.47, "k_mesh": [4, 4, 1], "largest_force_eV_per_angstrom": 0.103, "relaxation_settled": true, "thickest_mixed_layer_angstrom": 0.0, "contact_atoms": 61, "contact_atoms_over_3.6_angstrom_from_the_semiconductors": 47, "structure_from_the_learned_potential": {"lattice_angstrom": [[-1.553, 8.069, 0.0], [-6.212, -5.38, 0.0], [1.544, 1.799, 38.369]], "species": ["Cu", "Ga", "Ga", "Ga", "Ga", "Cu", "Cu", "Cu", "Cu", "Cu", "Cu", "Cu", "Sc", "Sc", "Sc", "Sc", "Sc", "N", "N", "N", "N", "N", "N", "N", "Al", "Al", "Al", "Al", "Al", "Al", "Al", "N", "N", "N", "N", "N", "N", "N", "Al", "Al", "Al", "Al", "Al", "Al", "Al", "N", "N", "N", "N", "N", "N", "N", "Al", "Al", "Al", "Al", "Al", "Al", "Al", "N", "N", "N", "N", "N", "N", "N", "Al", "Al", "Al", "Al", "Al", "Al", "Al", "N", "N", "N", "N", "N", "N", "N", "Al", "Al", "Al", "Al", "Al", "Al", "Al", "N", "N", "N", "N", "N", "N", "N", "Al", "Al", "Al", "Al", "Al", "Al", "Al", "N", "N", "N", "N", "N", "N", "N", "Al", "Al", "Al", "Al", "Al", "Al", "Al", "N", "N", "N", "N", "N", "N", "N", "Al", "Al", "Al", "Al", "Al", "Al", "Al", "N", "N", "N", "N", "N", "N", "N", "Al", "Al", "Al", "Al", "Al", "Al", "Al", "Cu", "Cu", "Cu", "Ga", "Ga", "Ga", "Ga", "Cu", "Sc", "Sc", "Sc", "Sc", "Cu", "Cu", "Cu", "Cu", "Ga", "Ga", "Ga", "Ga", "Cu", "Cu", "Cu", "Cu", "Sc", "Sc", "Sc", "Sc", "Cu", "Cu", "Cu", "Cu", "Ga", "Ga", "Ga", "Ga", "Cu", "Cu", "Cu", "Cu", "Sc", "Sc", "Sc", "Sc"], "cartesian_positions_angstrom": [[-6.209, 1.786, -14.993], [-3.1, -1.804, -15.006], [-3.887, 2.216, -14.636], [-6.191, -4.49, -14.638], [-6.994, -0.441, -14.635], [-3.129, 4.513, -14.464], [-5.381, -2.247, -14.458], [-2.346, 0.395, -14.462], [-1.548, 2.682, -13.794], [-4.633, -0.018, -13.628], [-5.434, 4.05, -13.629], [-2.344, 6.701, -13.629], [-6.198, 1.788, -12.302], [-3.101, -1.798, -12.106], [-6.186, -1.597, -11.922], [-3.282, 3.504, -11.925], [-1.388, 0.773, -11.925], [-1.553, 2.687, -10.384], [-4.694, -2.553, -10.382], [-3.208, 5.277, -10.384], [-2.968, -0.041, -10.381], [-7.726, 2.707, -10.351], [-4.662, 2.642, -10.353], [-6.248, 0.021, -10.351], [-1.483, -0.988, -9.67], [-4.615, -0.794, -9.67], [-4.771, 4.464, -9.673], [-1.601, 4.512, -9.661], [-3.11, 1.733, -9.662], [-6.16, -3.563, -9.66], [-6.213, 1.79, -9.607], [-1.565, 4.483, -7.8], [-6.206, -3.578, -7.799], [-4.649, -0.869, -7.799], [-1.533, -0.921, -7.799], [-4.689, 4.476, -7.801], [-3.101, 1.782, -7.8], [-6.212, 1.792, -7.763], [-1.554, 2.689, -7.171], [-4.662, -2.672, -7.162], [-3.122, 5.366, -7.162], [-3.088, -0.008, -7.161], [-6.216, -0.004, -7.156], [-4.655, 2.687, -7.157], [-0.001, 0.003, -7.156], [-4.66, -2.686, -5.289], [-6.214, -0.004, -5.286], [-3.101, -0.002, -5.289], [-4.656, 2.688, -5.286], [-0.002, 0.002, -5.286], [-1.553, 2.689, -5.295], [-3.11, 5.375, -5.289], [-6.213, -3.585, -4.666], [-1.555, 4.48, -4.666], [-4.658, -0.895, -4.665], [-6.212, 1.792, -4.667], [-1.552, -0.9, -4.665], [-3.104, 1.792, -4.666], [-4.662, 4.482, -4.665], [-6.212, -3.586, -2.781], [-1.553, 4.483, -2.781], [-4.659, -0.897, -2.781], [-6.212, 1.793, -2.781], [-1.553, -0.897, -2.781], [-3.106, 1.793, -2.781], [-4.659, 4.483, -2.781], [-4.659, -2.69, -2.193], [-6.212, 0.0, -2.193], [-3.106, 0.0, -2.193], [-4.659, 2.69, -2.193], [0.0, 0.0, -2.193], [-1.553, 2.69, -2.193], [-3.106, 5.38, -2.193], [-4.659, -2.69, -0.294], [-6.212, 0.0, -0.294], [-3.106, 0.0, -0.294], [-4.659, 2.69, -0.294], [0.0, 0.0, -0.294], [-1.553, 2.69, -0.294], [-3.106, 5.38, -0.294], [-6.212, -3.586, 0.294], [-1.553, 4.483, 0.294], [-4.659, -0.897, 0.294], [-6.212, 1.793, 0.294], [-1.553, -0.897, 0.294], [-3.106, 1.793, 0.294], [-4.659, 4.483, 0.294], [-6.212, -3.586, 2.193], [-1.553, 4.483, 2.193], [-4.659, -0.897, 2.193], [-6.212, 1.793, 2.193], [-1.553, -0.897, 2.193], [-3.106, 1.793, 2.193], [-4.659, 4.483, 2.193], [-4.659, -2.69, 2.781], [-6.212, 0.0, 2.781], [-3.106, 0.0, 2.781], [-4.659, 2.69, 2.781], [0.0, 0.0, 2.781], [-1.553, 2.69, 2.781], [-3.106, 5.38, 2.781], [-4.659, -2.689, 4.688], [-6.214, 0.001, 4.691], [-3.104, 0.002, 4.686], [-4.658, 2.687, 4.686], [0.001, -0.002, 4.691], [-1.555, 2.691, 4.687], [-3.105, 5.382, 4.691], [-6.215, -3.586, 5.255], [-1.554, 4.481, 5.264], [-4.657, -0.893, 5.255], [-6.209, 1.794, 5.265], [-1.555, -0.894, 5.264], [-3.106, 1.794, 5.265], [-4.658, 4.48, 5.255], [-4.657, -0.89, 7.166], [-6.216, -3.586, 7.167], [-4.655, 4.48, 7.166], [-3.106, 1.794, 7.18], [-1.557, -0.889, 7.188], [-6.203, 1.796, 7.188], [-1.556, 4.477, 7.188], [-4.658, -2.688, 7.705], [-6.207, -5.373, 7.729], [-3.112, 5.383, 7.729], [-6.21, -0.005, 7.729], [-1.554, 2.678, 7.753], [-4.647, 2.697, 7.753], [-3.117, 0.009, 7.753], [-4.66, -2.688, 9.605], [-3.109, 5.392, 9.663], [-7.754, 2.688, 9.664], [-6.221, -0.007, 9.663], [-1.552, 2.659, 9.692], [-4.634, 2.709, 9.692], [-3.134, 0.015, 9.691], [-6.192, 1.795, 10.227], [-1.563, 4.466, 10.228], [-1.565, -0.878, 10.228], [-6.193, -3.586, 10.266], [-4.668, 4.502, 10.269], [-4.671, -0.911, 10.27], [-3.108, 1.794, 10.328], [-7.012, 3.106, 12.397], [-6.231, -0.866, 12.398], [-3.852, 5.825, 12.399], [-4.665, -2.693, 12.42], [-2.333, 4.011, 12.748], [-5.416, 1.348, 12.749], [-1.573, 0.01, 12.75], [-3.106, 1.79, 13.014], [-4.742, 3.703, 14.012], [-0.632, 2.25, 14.028], [-3.943, -0.582, 14.029], [-1.553, 6.274, 14.093], [-2.338, 3.988, 15.32], [-1.586, 0.024, 15.324], [-5.396, 1.354, 15.32], [-4.659, -2.694, 15.426], [-6.999, 3.117, 16.157], [-3.864, 5.832, 16.155], [-6.226, -0.886, 16.157], [-3.105, 1.786, 16.137], [-1.55, 6.27, 16.84], [-4.658, 3.583, 16.708], [-0.777, 2.242, 16.758], [-3.889, -0.451, 16.758], [-2.355, 4.012, 18.016], [-5.412, 1.364, 18.017], [-1.565, 0.009, 18.019], [-4.646, -2.708, 18.035], [-6.995, 3.126, 19.252], [-3.877, 5.829, 19.254], [-6.219, -0.894, 19.215], [-3.105, 1.79, 19.286], [-1.554, 6.271, 19.912], [-4.663, 3.586, 19.951], [-0.774, 2.242, 19.908], [-3.888, -0.452, 19.909], [-2.326, 4.029, 20.7], [-5.444, 1.339, 20.701], [-1.556, -0.004, 20.707], [-4.662, -2.686, 20.708], [-3.124, 1.795, 21.955], [-6.215, -0.899, 21.932], [-3.882, 5.809, 21.947], [-6.98, 3.145, 21.946]]}, "structure_relaxed_in_r2scan": {"lattice_angstrom": [[-1.553, 8.069, 0.0], [-6.212, -5.38, 0.0], [1.565, 1.794, 38.31]], "species": ["Cu", "Ga", "Ga", "Ga", "Ga", "Cu", "Cu", "Cu", "Cu", "Cu", "Cu", "Cu", "Sc", "Sc", "Sc", "Sc", "Sc", "N", "N", "N", "N", "N", "N", "N", "Al", "Al", "Al", "Al", "Al", "Al", "Al", "N", "N", "N", "N", "N", "N", "N", "Al", "Al", "Al", "Al", "Al", "Al", "Al", "N", "N", "N", "N", "N", "N", "N", "Al", "Al", "Al", "Al", "Al", "Al", "Al", "N", "N", "N", "N", "N", "N", "N", "Al", "Al", "Al", "Al", "Al", "Al", "Al", "N", "N", "N", "N", "N", "N", "N", "Al", "Al", "Al", "Al", "Al", "Al", "Al", "N", "N", "N", "N", "N", "N", "N", "Al", "Al", "Al", "Al", "Al", "Al", "Al", "N", "N", "N", "N", "N", "N", "N", "Al", "Al", "Al", "Al", "Al", "Al", "Al", "N", "N", "N", "N", "N", "N", "N", "Al", "Al", "Al", "Al", "Al", "Al", "Al", "N", "N", "N", "N", "N", "N", "N", "Al", "Al", "Al", "Al", "Al", "Al", "Al", "Cu", "Cu", "Cu", "Ga", "Ga", "Ga", "Ga", "Cu", "Sc", "Sc", "Sc", "Sc", "Cu", "Cu", "Cu", "Cu", "Ga", "Ga", "Ga", "Ga", "Cu", "Cu", "Cu", "Cu", "Sc", "Sc", "Sc", "Sc", "Cu", "Cu", "Cu", "Cu", "Ga", "Ga", "Ga", "Ga", "Cu", "Cu", "Cu", "Cu", "Sc", "Sc", "Sc", "Sc"], "cartesian_positions_angstrom": [[-6.218, 1.786, -14.968], [-3.098, -1.8, -15.024], [-3.88, 2.226, -14.701], [-6.204, -4.482, -14.689], [-6.998, -0.451, -14.668], [-3.132, 4.52, -14.438], [-5.375, -2.242, -14.435], [-2.362, 0.396, -14.422], [-1.547, 2.68, -13.764], [-4.641, -0.007, -13.613], [-5.435, 4.051, -13.63], [-2.348, 6.713, -13.623], [-6.215, 1.79, -12.322], [-3.1, -1.801, -12.129], [-6.194, -1.594, -11.942], [-3.299, 3.484, -11.955], [-1.386, 0.771, -11.937], [-1.553, 2.69, -10.322], [-4.693, -2.559, -10.318], [-3.2, 5.286, -10.319], [-2.975, -0.034, -10.312], [-7.728, 2.715, -10.3], [-4.656, 2.644, -10.3], [-6.253, 0.018, -10.301], [-1.487, -0.984, -9.671], [-4.617, -0.796, -9.674], [-4.764, 4.467, -9.677], [-1.603, 4.509, -9.654], [-3.105, 1.74, -9.65], [-6.164, -3.558, -9.652], [-6.212, 1.792, -9.609], [-1.563, 4.482, -7.765], [-6.207, -3.578, -7.764], [-4.65, -0.867, -7.768], [-1.531, -0.919, -7.766], [-4.689, 4.476, -7.769], [-3.1, 1.785, -7.763], [-6.212, 1.793, -7.738], [-1.552, 2.69, -7.174], [-4.662, -2.669, -7.171], [-3.123, 5.365, -7.17], [-3.086, -0.008, -7.17], [-6.215, -0.002, -7.164], [-4.656, 2.688, -7.164], [0.0, 0.003, -7.164], [-4.659, -2.684, -5.273], [-6.215, -0.002, -5.269], [-3.1, -0.003, -5.273], [-4.656, 2.688, -5.269], [0.0, 0.003, -5.269], [-1.553, 2.69, -5.276], [-3.111, 5.375, -5.273], [-6.212, -3.583, -4.678], [-1.556, 4.481, -4.678], [-4.658, -0.894, -4.677], [-6.212, 1.793, -4.678], [-1.551, -0.899, -4.677], [-3.103, 1.791, -4.678], [-4.662, 4.482, -4.677], [-6.212, -3.586, -2.781], [-1.553, 4.483, -2.781], [-4.659, -0.897, -2.781], [-6.212, 1.793, -2.781], [-1.553, -0.897, -2.781], [-3.106, 1.793, -2.781], [-4.659, 4.483, -2.781], [-4.659, -2.69, -2.193], [-6.212, 0.0, -2.193], [-3.106, 0.0, -2.193], [-4.659, 2.69, -2.193], [0.0, 0.0, -2.193], [-1.553, 2.69, -2.193], [-3.106, 5.38, -2.193], [-4.659, -2.69, -0.294], [-6.212, 0.0, -0.294], [-3.106, 0.0, -0.294], [-4.659, 2.69, -0.294], [0.0, 0.0, -0.294], [-1.553, 2.69, -0.294], [-3.106, 5.38, -0.294], [-6.212, -3.586, 0.294], [-1.553, 4.483, 0.294], [-4.659, -0.897, 0.294], [-6.212, 1.793, 0.294], [-1.553, -0.897, 0.294], [-3.106, 1.793, 0.294], [-4.659, 4.483, 0.294], [-6.212, -3.586, 2.193], [-1.553, 4.483, 2.193], [-4.659, -0.897, 2.193], [-6.212, 1.793, 2.193], [-1.553, -0.897, 2.193], [-3.106, 1.793, 2.193], [-4.659, 4.483, 2.193], [-4.659, -2.69, 2.781], [-6.212, 0.0, 2.781], [-3.106, 0.0, 2.781], [-4.659, 2.69, 2.781], [0.0, 0.0, 2.781], [-1.553, 2.69, 2.781], [-3.106, 5.38, 2.781], [-4.66, -2.69, 4.675], [-6.214, 0.0, 4.679], [-3.106, 0.001, 4.675], [-4.659, 2.688, 4.675], [-0.001, -0.001, 4.679], [-1.555, 2.69, 4.675], [-3.106, 5.38, 4.679], [-6.215, -3.586, 5.27], [-1.555, 4.48, 5.278], [-4.659, -0.895, 5.27], [-6.21, 1.794, 5.277], [-1.556, -0.895, 5.278], [-3.107, 1.793, 5.277], [-4.66, 4.481, 5.27], [-4.66, -0.892, 7.162], [-6.218, -3.588, 7.164], [-4.658, 4.481, 7.163], [-3.107, 1.793, 7.171], [-1.56, -0.891, 7.179], [-6.206, 1.796, 7.178], [-1.557, 4.474, 7.179], [-4.661, -2.69, 7.739], [-6.21, -5.377, 7.759], [-3.112, 5.382, 7.759], [-6.214, -0.005, 7.757], [-1.557, 2.675, 7.784], [-4.648, 2.696, 7.781], [-3.12, 0.008, 7.781], [-4.663, -2.689, 9.616], [-3.108, 5.388, 9.659], [-7.76, 2.685, 9.659], [-6.224, -0.005, 9.656], [-1.552, 2.658, 9.691], [-4.637, 2.709, 9.684], [-3.138, 0.01, 9.685], [-6.194, 1.795, 10.262], [-1.561, 4.464, 10.264], [-1.569, -0.882, 10.262], [-6.197, -3.591, 10.309], [-4.669, 4.499, 10.302], [-4.672, -0.908, 10.305], [-3.112, 1.79, 10.381], [-6.987, 3.109, 12.415], [-6.209, -0.875, 12.41], [-3.841, 5.828, 12.409], [-4.645, -2.688, 12.448], [-2.299, 4.019, 12.733], [-5.402, 1.361, 12.71], [-1.553, 0.007, 12.718], [-3.087, 1.792, 12.932], [-4.701, 3.711, 13.985], [-0.619, 2.218, 14.017], [-3.945, -0.558, 14.005], [-1.536, 6.283, 14.076], [-2.305, 3.978, 15.294], [-1.586, -0.003, 15.309], [-5.393, 1.36, 15.298], [-4.641, -2.699, 15.392], [-6.99, 3.116, 16.179], [-3.842, 5.826, 16.172], [-6.206, -0.885, 16.167], [-3.09, 1.79, 16.115], [-1.526, 6.275, 16.82], [-4.644, 3.589, 16.648], [-0.763, 2.247, 16.722], [-3.87, -0.444, 16.706], [-2.348, 3.998, 17.978], [-5.385, 1.359, 17.975], [-1.56, 0.004, 17.985], [-4.629, -2.701, 17.998], [-6.978, 3.114, 19.193], [-3.865, 5.811, 19.211], [-6.212, -0.901, 19.16], [-3.092, 1.783, 19.264], [-1.543, 6.269, 19.821], [-4.652, 3.58, 19.901], [-0.757, 2.238, 19.811], [-3.872, -0.461, 19.824], [-2.301, 4.038, 20.646], [-5.429, 1.335, 20.644], [-1.537, 0.007, 20.663], [-4.65, -2.674, 20.66], [-3.12, 1.793, 21.906], [-6.199, -0.895, 21.882], [-3.868, 5.8, 21.886], [-6.956, 3.141, 21.88]]}}], "notes_on_the_results": {"notes": ["the search could add or remove atoms at the chemical potentials given, as if from a reservoir, and the interface energy includes what that gained; had the two crystals been their only source, with pure elements left over, the same cells would give 1.56 J/m², or less if those elements reacted in turn"]}, "run_times": ["structure search with the learned potential PET-MAD (187 atoms): 964 s on 16 vCPUs (AMD EPYC).", "r²SCAN relaxation in our DFT code (187 atoms): 212 s on 16 vCPUs (AMD EPYC).", "r²SCAN single point in our DFT code (187 atoms): 1,087 s on 16 vCPUs (AMD EPYC)."]}